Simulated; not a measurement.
{"formula": "Sr4Al6O12Se", "space_group": "I-43m", "property": "Pockels effect", "method": {"name": "r²SCAN perturbation theory for χ⁽²⁾, the Raman tensors, the Born charges and the vibrations at Γ, in a clamped cell at 0 K and at low optical frequency", "program": "The DFT code, with our own scripts for combining those by Veithen, Gonze and Ghosez's formula", "known_error": "In our tests on ten bulk crystals with gaps over 1.5 eV in r²SCAN, a main entry was typically 16% from the measured one and 0.6 to 1.3 times it, but three or four times off against films of AlN and GaN, and other entries were rougher."}, "notes": ["r is in Voigt's notation, with x, y and z along a, b and c. Symmetry gives the entries that aren't listed, and all change sign in the inverted crystal.", "Each largest value is over all polarisations of the light and directions of the field. The field's sense, which isn't given, is the one that makes r positive, and its parts' signs follow that.", "A field E changes the refractive index n by −n³rE/2.", "A direction in square brackets is a lattice vector's.", "The remaining notes are on the crystal's structure and ground state.", "The gap in r²SCAN is typically 20 to 30% too narrow, by our tests."], "values": {"largest_r_pm_per_V": 1.23, "largest_n3r_pm_per_V": 5.62, "largest_n3r_over_the_permittivity_along_the_field_pm_per_V": 0.62, "of_the_largest_r": {"light_polarised": "along [111]", "field": "along [111]", "electrons_part_pm_per_V": 0.55, "ions_part_pm_per_V": 0.68, "clamped_permittivity_along_the_field": 9.06, "vibrations_that_give_most": [{"frequency_cm-1": 187, "part_pm_per_V": 0.51, "kinetic_energy": "48% on O, 35% on Sr and 17% on Al"}, {"frequency_cm-1": 68, "part_pm_per_V": 0.25, "kinetic_energy": "52% on O and 35% on Sr"}, {"frequency_cm-1": 392, "part_pm_per_V": -0.16, "kinetic_energy": "57% on O and 43% on Al"}]}, "r_pm_per_V": {"r41": 1.06}, "electrons_parts_pm_per_V": {"r41": 0.48}, "ions_parts_pm_per_V": {"r41": 0.59}, "refractive_index": 1.66}, "structure": {"cell": {"a": 9.319}, "sites": [["Sr", "8c", 0.1921, 0.1921, 0.1921], ["Al", "12d", 0.25, 0.5, 0], ["O", "24g", 0.1537, 0.1537, 0.453], ["Se", "2a", 0, 0, 0]], "relaxed_in": "r²SCAN", "starting_structure": "a calculated one from the Materials Project"}, "ground_state": {"method": "r²SCAN", "program": "dft", "energy_above_hull_meV_per_atom": 2, "magnetic_order": "none"}, "notes_on_the_results": {"notes": ["The electrons' response keeps r²SCAN's own gap, which is about 3.5 eV on its k-mesh, though a mesh can miss the band edges. The cell is clamped, as above its acoustic resonances, so the part that a piezoelectric strain adds is left out.", "The product n³r is largest for about the same light and field as r.", "The ratio of n³r to the clamped permittivity along the field is largest for about the same light and field as r."]}, "run_times": {"this_property": ["r²SCAN DFPT Raman tensors and χ⁽²⁾ with their ground state (23 atoms, 2×2×2 k-mesh, 3×3×3 k-mesh for the density and further k-points of its own for the field's response): 26 s on 16 vCPUs (AMD EPYC).", "r²SCAN DFPT Γ-point phonons, permittivity and Born charges with their ground state (23 atoms, 3×3×3 k-mesh, further k-points of its own for the field's response): 6 s on one H100 GPU.", "Together these used 6.9 vCPU-minutes and 6 s of an H100."]}}